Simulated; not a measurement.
{"formula": "BaLa8Co4", "space_group": "I4/m", "property": "relaxed structure and formation energy", "method": {"name": "r²SCAN", "program": "dft", "known_error": "On alloys and other crystals with few anions or none in our tests, it missed measured formation enthalpies by 0.05 eV per atom and volumes by 1.5% on average. Its competing phases and elements may have used any of our builds. Put on one zero, their energies agreed within 0.13 meV per atom in nine of ten, but about one magnetic run in fifty ended in another state."}, "notes": ["A learned potential took the relaxation's first steps, and DFT finished it. No distortion of lower symmetry was looked for, except any that an order of spins or orbitals brings, so the crystal may be unstable against one.", "The hull is built from a list of measured and predicted phases of these elements, in the same method. Most of those were relaxed by a learned potential and then loosely by DFT, which in a few left the potential's cell as it was.", "In our tests the cohesive energies of 22 transition metals missed by 0.4 eV per atom on average, and a compound carries its elements' errors in proportion.", "The states at the Fermi level are averaged over about 0.1 eV.", "A label such as La1 counts that element's sites, in the structure's order.", "Our list of phases has no other structure of this formula, so none was compared.", "r²SCAN puts the magnetic metals Cr, Fe and Co too low in energy beside many of their compounds, so one that has been made can seem unstable, most of all where that element is among its competing phases. In our tests, the formation energies of CoSb, Co₂P, Zr₂Co, HfCo₂, FeGe, FeSi and Cr₃Si lay about 0.1 to 0.2 eV per atom above measured ones, but those of Pt's alloys with Cr or Fe (CrPt₃, FePt, FePt₃ and Fe₃Pt) lay about as far below."], "structure": {"cell": {"a": 13.904, "c": 4.291}, "sites": [["Ba", "2a", 0, 0, 0], ["La", "8h", 0.0421, 0.3369, 0], ["La", "8h", 0.3021, 0.348, 0], ["Co", "8h", 0.1468, 0.6728, 0]], "relaxed_in": "r²SCAN", "before_relaxation": {"source": "a calculated one from the Alexandria database", "space_group": "I4/m", "cell": {"a": 14.124, "c": 4.206}, "sites": [["Ba", "2a", 0, 0, 0], ["La", "8h", 0.0439, 0.3368, 0], ["La", "8h", 0.3035, 0.3481, 0], ["Co", "8h", 0.1496, 0.6738, 0]]}}, "values": {"formation_energy_eV_per_atom": 0.032, "energy_above_hull_meV_per_atom": 86, "cohesive_energy_eV_per_atom": 4.0, "band_gap_eV": 0.0, "states_at_fermi_level_per_eV_per_atom": 0.75, "unenhanced_sommerfeld_coefficient_mJ_per_K2_per_mol_of_atoms": 1.76, "density_g_per_cm3": 5.94, "volume_Å3_per_atom": 31.9, "magnetic_order": "none", "dimensions_of_bonding": 3, "is_polar": false, "nearest_neighbours_Å": {"La–Co": 2.63, "Ba–La": 4.08}, "neighbours": {"Ba": "12 La (8 at 4.08 and 4 at 4.72 Å) and 2 Ba at 4.29 Å", "La1": "3 Co (1 at 2.63 and 2 at 2.82 Å), 11 La at 3.62 to 4.29 Å and 1 Ba at 4.72 Å [1 more La at 4.69 Å]", "La2": "3 Co (2 at 2.80 and 1 at 2.82 Å), 7 La at 3.62 to 3.99 Å and 2 Ba at 4.08 Å", "Co": "6 La (1 at 2.63, 2 at 2.80 and 3 at 2.82 Å) [octahedron, angles 80 to 100°]"}, "lowest_mixture_of_other_formulas": [{"formula": "La4Co", "space_group": "I4_1/amd", "share_of_atoms": 0.513, "formation_energy_eV_per_atom": -0.05, "structure_is_from": "Alexandria"}, {"formula": "LaCo", "space_group": "P6_3/mmc", "share_of_atoms": 0.41, "formation_energy_eV_per_atom": -0.07, "structure_is_from": "our own calculations"}, {"formula": "Ba", "share_of_atoms": 0.077}], "energy_above_that_mixture_meV_per_atom": 86}, "notes_on_the_results": {"notes": ["The formation energy is relative to bcc Ba, double hcp La and ferromagnetic fcc Co (lower in r²SCAN than its usual form).", "The relaxed crystal is itself among the listed phases, one from Alexandria.", "No lower state came from starting with parallel spins."]}, "run_times": {"relaxation_and_ground_state": ["The learned potential PET-OMat, first guess at the structure, which DFT may not use (13 atoms): 8 s on 4 vCPUs (AMD EPYC).", "r²SCAN single point, 2 runs (13 atoms): 17 s (135 k-points, light settings) and 37 s (24 k-points, spin-polarised) on 4 vCPUs (AMD EPYC).", "r²SCAN single point, 3 runs (13 atoms): from 16 s (324 k-points) to 21 s (135 k-points, spin-polarised, light settings) on 16 vCPUs (AMD EPYC), summing to 54 s.", "r²SCAN relaxation (13 atoms, 96 k-points, 7 steps): 21 s on 16 vCPUs (AMD EPYC).", "r²SCAN single point with band energies (13 atoms, 135 k-points, bands at 114 k-points): 27 s on 16 vCPUs (AMD EPYC).", "Together these used 31 vCPU-minutes."]}}